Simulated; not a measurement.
{"formula": "HoMnO3", "space_group": "Pnma", "property": "refractive index and optical absorption", "method": {"name": "r²SCAN+U by independent particles, moved to HSE06's gap, without excitons, local fields, phonons or spin–orbit coupling", "program": "our DFT code", "known_error": "We have no test on magnets or with 4f electrons held in the core, and in our tests on 54 other crystals with direct gaps over 1.2 eV, it missed the refractive index measured below the gap by 3% on average."}, "notes": ["HSE06 can hold up moments and open a false gap in a compound that is really a metal, as many with one d electron or a mixed valence are.", "The onsets share the error of HSE06's gap. In our tests on 44 magnetic insulators of 3d metals, HSE06 missed the measured gap, mostly an edge of absorption, by 0.7 eV on average, and was usually too wide.", "Coordinates of k are in the reciprocal axes of the conventional cell.", "The remaining notes are on the crystal's structure and ground state.", "A real form can lie above another if it is made at high pressure or temperature. DFT can also misrank two forms, as r²SCAN puts rutile above anatase, and hcp Co above bcc.", "Ho is calculated as trivalent, with its 4f electrons held in the core, so their moment and levels are left out. Its PAW file is pslibrary's, regenerated with an added f projector that was set by agreement with VASP.", "In our tests on oxides, the gap in r²SCAN with a U missed measured ones by 0.5 eV on average, and was about as often too wide as too narrow.", "r²SCAN+U can choose the wrong magnetic order, or give one to a crystal that really has none."], "caution": "Some of these results are doubtful; see the notes after them.", "values": {"refractive_index_at_long_wavelengths": 2.23, "electronic_permittivity": 4.96, "refractive_index_at_589_nm": 2.38, "refractive_index_at_589_nm_by_polarisation": {"along a": 2.38, "along b": 2.26, "along c": 2.48}, "birefringence_at_long_wavelengths": 0.135, "birefringence_at_589_nm": 0.221, "abbe_number": null, "onset_of_direct_absorption_at_1_per_μm_eV": 2.7, "onset_above_band_gap_eV": 0.77, "onset_of_direct_absorption_at_10_per_μm_eV": 2.95, "direct_absorption_at_589_nm_per_μm": 0.019, "efficiency_of_an_ideal_solar_cell_0.5_μm_thick_by_direct_absorption_percent": 6.5}, "structure": {"cell": {"a": 5.815, "b": 7.357, "c": 5.244}, "sites": [["Ho", "4c", 0.0848, 0.25, 0.4811], ["Mn", "4a", 0, 0, 0], ["O", "4c", 0.4588, 0.25, 0.6182], ["O", "8d", 0.1725, 0.5558, 0.7001]], "relaxed_in": "r²SCAN+U (U = 1.7 eV on Mn)", "starting_structure": "a calculated one from the Materials Project"}, "ground_state": {"method": "r²SCAN+U", "program": "our DFT code", "energy_above_hull_meV_per_atom": 13, "magnetic_order_without_4f_moments": "ferromagnetic"}, "notes_on_the_results": {"notes": ["Every transition is moved up by 1.39 eV, which makes the least direct gap 1.94 eV, as in HSE06. That is also its band gap, to within 0.02 eV.", "The transition across r²SCAN+U's least direct gap, at a point near k = (0, 0, 0.2), is forbidden or nearly so: its Kane energy 2|p|²/m is under 0.01 eV. No transition at that point up to 3.0 eV higher has a mean Kane energy of 1 eV.", "Direct absorption that is under 1 per μm, but can still matter in a thick piece, begins at the least direct gap of 1.94 eV.", "Some polarisation reaches 1 per μm at 2.68 eV, and at 2.97 eV all of them do, a spread of 0.29 eV. By axis, it is first reached at 2.68 eV along a, 2.97 eV along b and 2.71 eV along c.", "Up to 9 eV, the mean ε₂, smoothed, has peaks of 4.4 at 3.5 eV and 3.7 at 7.0 eV.", "Light of 589 nm lies above the direct gap, so the index there is the real part of a complex one, which we haven't tested and which can change fast with the wavelength. The mean index rises by 0.1933 from 656 to 486 nm, for an Abbe number of 7.1, which doesn't count, since the crystal absorbs at or near those wavelengths.", "Sunlight (AM1.5G) offers 16.2 mA/cm² above the band gap of 1.93 eV, of which a film 500 nm thick on a mirror, with no reflection at its front, absorbs 4.4. With only the radiative loss of a perfect absorber with that gap, a film's efficiency would be 6.5%. That is as uncertain as the absorption near the edge.", "The shift exceeds the gap that it corrects, so the strength of the absorption near the edge is uncertain. Where that absorption is strong, the index is uncertain too, even at long wavelengths. In a magnet one shift for all transitions is crude, and those within an ion's own shell, which colour many such crystals, are missing. The 4f electrons of Ho are held in the core, so every transition from or to them is missing, and the real crystal can absorb light below these onsets.", "The remaining notes are on the crystal's structure and ground state.", "The crystal lies 13 meV per atom above another structure of this formula, a measured one (COD 4002323) in space group P6_3cm.", "The gap depends on the magnetic order: on the k-points of the final runs in r²SCAN+U, an order with opposed spins at +4.0 meV per Mn has a gap about 0.8 eV wider than the given order's."]}, "run_times": {"this_property": ["Our DFT code, HSE06 single point with band energies (20 atoms, 36 k-points, bands at 7 k-points, spin-polarised): 6.3 min on 16 vCPUs (AMD EPYC).", "Our DFT code, r²SCAN+U single point with independent-particle optics, 2 runs (20 atoms, 192 k-points, spin-polarised): 41 s (1 k-point for the optics, 65 empty bands) and 12 min (93 empty bands) on 16 vCPUs (AMD EPYC).", "Together these used 5.0 vCPU-hours."]}}